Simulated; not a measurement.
{"formula": "La2Cu3Ga4Al", "space_group": "P-4m2", "property": "Bader charges", "method": {"name": "r²SCAN, with Bader's analysis of the density", "program": "our DFT code", "known_error": "In our tests on over 100 crystals, our DFT code's and VASP's mean charges of an element differed by 0.01 e in the median, and by about 0.3 e at most, in perchlorates, where our DFT code's match a calculation with all the electrons."}, "notes": ["Sites are numbered by element in the order of the structure's list, and are given only where an element's atoms differ by 0.05 e or more.", "A Bader charge is not an oxidation state: in a salt it's usually smaller, and in an alloy it also counts how the atoms share the space.", "Our own script averages the atoms' charges, and gives any maximum of the density on a bond between two like atoms of a non-metal or metalloid to those atoms.", "Electrons between the atoms, as in an electride, count as an atom's unless the density has a maximum there."], "values": {"mean_charges_e": {"La": 1.5, "Cu": -0.56, "Ga": -0.6, "Al": 1.09}, "charges_of_unlike_sites_e": {"Cu1": -0.45, "Cu2": -0.61, "Ga1": -0.17, "Ga2": -0.17, "Ga3": -1.03}, "mean_basin_volumes_Å3": {"La": 22.1, "Cu": 17.0, "Ga": 20.0, "Al": 12.1}}, "structure": {"cell": {"a": 4.23, "c": 10.462}, "sites": [["La", "2g", 0, 0.5, 0.2552], ["Cu", "1a", 0, 0, 0], ["Cu", "2g", 0, 0.5, 0.6259], ["Ga", "1c", 0.5, 0.5, 0.5], ["Ga", "1d", 0, 0, 0.5], ["Ga", "2g", 0, 0.5, 0.8602], ["Al", "1b", 0.5, 0.5, 0]], "relaxed_in": "r²SCAN", "starting_structure": "a calculated one from the Alexandria database"}, "ground_state": {"method": "r²SCAN", "program": "our DFT code", "energy_above_hull_meV_per_atom": 34, "magnetic_order": "none"}, "run_times": {"this_property": ["Our DFT code, r²SCAN single point with Bader charges (10 atoms, 486 k-points): 42 s on 4 vCPUs (AMD EPYC)."]}}